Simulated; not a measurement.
{"formula": "CsCeNiS3", "space_group": "Cmcm", "property": "electric field gradients and quadrupole couplings", "method": {"name": "r²SCAN+rVV10", "program": "our DFT code", "known_error": "In our tests on 74 crystals, none a known magnet or with a U, 83 quadrupole couplings lay typically 10% from the measured ones, but small ones can be far off, and in four salts with nearly degenerate d orbitals Fe's Mössbauer splittings were mostly 1.6 to 3 times too large."}, "notes": ["The gradients are for atoms at rest. Vzz is the tensor's principal value of largest size. A coupling is the size of eQVzz/h, for the isotope's tabulated quadrupole moment Q (Stone, IAEA, INDC(NDS)-0833, 2021). A site's number counts its element's sites in the structure's order.", "Spin–orbit coupling is left out, which can move the gradients at and beside Ce. In our tests it moved some heavy elements' by next to nothing, and Bi's in Bi₂Se₃ by over half.", "The gradient at Ni is less sure than the known error says. In our repeats of gradients over 0.3 × 10²¹ V/m² that passed our other checks, our DFT code's and VASP's sizes differed by over a quarter at 17 of 48 sites of Ni and 12 of 44 of Ir, against 4% of all others.", "The gradients are those of the magnetic state, whose order, uneven filling of the orbitals or slight distortion can give a site a gradient or an asymmetry that the structure's symmetry forbids. Where it makes a site's atoms differ, the largest is given. An NQR line leaves out the hyperfine field of that order, which would split it.", "The remaining notes are on the crystal's structure and ground state.", "r²SCAN leaves the 4f electron of trivalent Ce at the Fermi level, which can make an insulator a metal. A partly filled 4f shell has several states in r²SCAN, and a calculation can end in one that is up to 0.1 eV per atom above the lowest.", "r²SCAN's large moments can open a gap in a chalcogenide or pnictide of Fe, Co or Ni that is really a metal, as FeSe is, though a real gap may also be over twice as wide.", "r²SCAN+rVV10 can choose the wrong magnetic order, or give one to a crystal that really has none."], "caution": "Some of these results are doubtful; see the notes after them.", "structure": {"cell": {"a": 4.032, "b": 14.799, "c": 10.557}, "sites": [["Cs", "4c", 0, 0.2627, 0.25], ["Ce", "4a", 0, 0, 0], ["Ni", "4c", 0, 0.5365, 0.25], ["S", "4c", 0, 0.9582, 0.25], ["S", "8f", 0, 0.3838, 0.5654]], "relaxed_in": "r²SCAN+rVV10", "starting_structure": "a calculated one from the Alexandria database"}, "values": {"sites": {"Cs": {"Vzz_1e21_V_per_m2": 6.77, "asymmetry": 0.61, "isotope": "133Cs", "quadrupole_coupling_size_MHz": 0.561, "highest_NQR_line_MHz": 0.116}, "Ce": {"Vzz_1e21_V_per_m2": null}, "Ni": {"Vzz_1e21_V_per_m2": -14.1, "asymmetry": 0.88, "isotope": "61Ni", "quadrupole_coupling_size_MHz": 55.4, "highest_NQR_line_MHz": 31.0}, "S1": {"Vzz_1e21_V_per_m2": -5.23, "asymmetry": 0.58, "Vzz_axis": "along c", "isotope": "33S", "quadrupole_coupling_size_MHz": 8.78, "highest_NQR_line_MHz": 4.63}, "S2": {"Vzz_1e21_V_per_m2": 5.19, "asymmetry": 0.2, "Vzz_axis": "towards a neighbouring Ni", "isotope": "33S", "quadrupole_coupling_size_MHz": 8.7, "highest_NQR_line_MHz": 4.38}}}, "ground_state": {"method": "r²SCAN+rVV10", "program": "our DFT code", "energy_above_hull_meV_per_atom": 18, "magnetic_order": "antiferromagnetic", "kind_of_order_is_decided_in_this_method": false}, "notes_on_the_results": {"notes": ["In 10²¹ V/m², Vzz comes out as +9.91 (asymmetry 0.34) at Ce. That isn't given as a value, since the f shell may be partly filled, and this calculation can't be relied on for which of its orbitals are filled.", "By Löwdin's projections, S1's p orbital along the axis of Vzz holds 1.55 electrons, and the two across it 1.56 each on average; S2's p orbital along the axis of Vzz holds 1.53 electrons, and the two across it 1.56 each on average. These counts move charge from anions to cations, so they compare only between sites with like neighbours, and to about 0.03 electron. In our tests an imbalance of under 0.2 electron followed the gradient poorly.", "Where the asymmetry is near 1, Vzz's sign and axis say little.", "The remaining notes are on the crystal's structure and ground state.", "Its Ce comes out tetravalent, with no moment, which is doubtful in a compound without N, O, F or Cl: in our tests Ce was trivalent in all 30 such compounds that had a gap and a measured structure, though most of their formulas ask for that. So the real crystal, if it exists, may have moments on Ce, and then a narrower gap or none, whatever the method's usual error."]}, "run_times": {"this_property": ["Our DFT code, r²SCAN+rVV10 single point with electric field gradients (24 atoms, 72 k-points, spin-polarised): 87 s on 16 vCPUs (Intel Xeon).", "Our DFT code, r²SCAN+rVV10 single point (24 atoms, 72 k-points, spin-polarised): 95 s on 16 vCPUs (Intel Xeon).", "Together these used 49 vCPU-minutes."]}}